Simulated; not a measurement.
{"material": "amorphous Si₅₀B₂₂Mg₁₈Al₁₀ oxynitride with 20% N", "nominal_atomic_percent": {"Al": 3.99, "B": 8.77, "Mg": 7.17, "N": 12.03, "O": 48.12, "Si": 19.93}, "how_its_cells_were_made": "The learned potential PET-MAD-S 1.6 cooled 6 melts of about 100 atoms (starting temperature 4000 to 4400 K) at 110 to 120 K/ps, with its pressure corrected to DFT's, to 45% of their starting temperature, and then to 300 K in a few ps. VASP, in r²SCAN+rVV10 without spin, then relaxed each glass's atoms and volume at 0 K. Springs kept the hot anions from pairing. So fast a quench leaves more disorder than a real glass has, and the composition may really crystallise or unmix.", "caution": "Some of these results are doubtful; see the notes after them.", "cell": "Number 5 of 6. One cell's values scatter about the glass's.", "atoms_in_the_cell": {"Al": 4, "B": 10, "Mg": 7, "N": 12, "O": 48, "Si": 19}, "structure": {"method": "A learned potential's quench, last relaxed in r²SCAN+rVV10 by our DFT code.", "cubic_cell_side_angstrom": 10.719, "positions_angstrom": {"Al": [[10.23, 2.16, 5.08], [9.28, 2.16, 8.26], [3.61, 6.75, 7.6], [8.26, 2.75, 10.65]], "B": [[9.26, 6.52, 3.19], [0.27, 4.59, 2.73], [9.88, 8.22, 5.1], [3.52, 2.81, 0.24], [6.45, 4.36, 4.31], [5.3, 1.31, 0.79], [1.6, 2.67, 3.8], [9.75, 4.86, 9.79], [2.07, 7.9, 0.94], [8.77, 1.76, 2.75]], "Mg": [[6.53, 6.78, 2.35], [4.52, 7.47, 10.54], [9.75, 7.44, 0.56], [2.61, 0.88, 5.91], [1.49, 8.27, 6.36], [6.36, 3.29, 2.11], [6.19, 2.07, 6.11]], "N": [[4.61, 7.88, 8.6], [0.46, 5.36, 9.94], [0.27, 1.11, 8.95], [9.37, 3.55, 9.47], [3.02, 1.72, 10.12], [0.88, 8.06, 1.66], [10.47, 7.94, 9.32], [5.55, 0.9, 10.18], [5.63, 3.15, 4.4], [8.26, 2.3, 1.68], [8.63, 5.87, 10.06], [9.15, 1.2, 3.93]], "O": [[7.78, 9.88, 2.89], [9.39, 7.06, 4.42], [6.55, 5.57, 8.74], [4.58, 7.25, 3.46], [8.81, 5.37, 7.3], [5.06, 9.78, 3.73], [10.27, 7.87, 6.52], [2.24, 7.23, 10.44], [5.98, 6.29, 0.51], [8.98, 9.35, 5.14], [6.55, 4.98, 3.1], [8.08, 1.31, 9.46], [6.93, 0.27, 5.16], [2.9, 2.92, 3.48], [9.69, 3.75, 5.47], [4.06, 10.57, 8.2], [5.68, 8.71, 1.72], [4.6, 2.49, 1.09], [3.85, 5.09, 4.63], [5.36, 9.16, 6.31], [0.47, 8.67, 4.51], [5.88, 0.69, 1.85], [1.98, 6.72, 3.76], [1.97, 3.14, 8.25], [8.08, 7.76, 8.03], [4.59, 2.46, 8.06], [3.31, 7.33, 5.91], [1.25, 1.72, 4.73], [3.86, 5.03, 7.7], [3.24, 3.04, 6.0], [6.83, 3.82, 0.16], [1.39, 10.29, 6.8], [2.73, 9.16, 3.47], [0.48, 3.35, 3.36], [4.52, 0.83, 5.65], [3.41, 8.29, 1.3], [3.06, 4.11, 0.22], [1.86, 6.94, 7.93], [8.52, 7.06, 2.16], [9.88, 5.28, 2.98], [10.05, 1.41, 6.68], [7.48, 9.94, 0.28], [6.58, 9.99, 8.42], [7.19, 4.78, 5.39], [9.53, 9.97, 7.82], [0.88, 2.88, 0.13], [1.19, 4.95, 1.79], [7.86, 2.82, 7.08]], "Si": [[1.43, 2.13, 9.5], [4.28, 1.18, 9.09], [6.71, 9.98, 1.72], [4.2, 8.73, 2.77], [8.27, 10.49, 4.32], [0.11, 0.2, 7.57], [1.39, 8.2, 3.26], [3.39, 3.54, 7.57], [7.01, 0.11, 9.71], [6.92, 5.35, 10.34], [5.4, 10.3, 5.19], [1.03, 6.89, 9.32], [8.02, 6.2, 8.42], [3.43, 6.6, 4.46], [3.99, 3.49, 4.58], [1.41, 4.4, 0.3], [8.4, 4.18, 6.29], [5.14, 9.28, 7.93], [9.61, 8.37, 7.95]]}}, "density": {"method": "The volume that VASP's r²SCAN+rVV10 gave after the learned potential's quench.", "known_error": "It was 4% from the measured density (root mean square) in 45 oxide glasses and dense films.", "g_per_cm3": 2.5}, "thermal_conductivity": {"method": "Calculated by the harmonic theory of Allen and Feldman, in r²SCAN+rVV10 without spin, by our plane-wave PAW DFT code. That relaxed the cell's atoms again at its volume, to 0.003 eV/Å, and found its force constants by perturbation theory, at 500 eV and Γ. They were interpolated to 4×4×4 wavevectors, with the long-ranged forces of the Born charges. A mode's diffusivity sums its couplings to the others by the heat flux, and we gave that sum's delta function a Gaussian's standard deviation of 1.6 meV, which is four spacings of the lower half of the modes. The modes have Bose–Einstein statistics, and the structure is frozen at every temperature. Anharmonicity, the long free paths of sound waves, any electrons' heat and a film's interfaces are left out.", "known_error": "It usually reads low, and it failed its check on films. For about 55 bulk oxide glasses at room temperature, it gave a median 0.8 of the measured value, and 0.65 to 1.1 for eight in ten. About a quarter of those were measured as diffusivities, which we multiplied by our own heat capacities. For 19 oxide and nitride films the median was 0.8 too, but that range was 0.5 to 1.6, and it predicted the changes between one laboratory's films no better than assuming none. In–Zn and In–Ga–Zn oxides read 0.45 to 0.75, and no oxide of Hf or Zr could be checked. Other temperatures are nearly unchecked, and the cold values can be much lower still, as Si₃N₄'s was at 100 K.", "at_300_k_w_per_m_k": 0.904, "along_x_y_and_z_at_300_k_w_per_m_k": [0.861, 0.864, 0.986], "by_temperature_w_per_m_k": {"100 K": 0.412, "150 K": 0.598, "200 K": 0.732, "250 K": 0.83, "300 K": 0.904, "400 K": 1.0, "500 K": 1.07, "600 K": 1.11}}, "dielectric_response": {"method": "Perturbation theory in r²SCAN+rVV10 by our DFT code, on a shifted 2×2×2 mesh, with the ions' part from the harmonic modes at Γ. One soft mode can dominate that part in a cell.", "known_error": "These weren't themselves checked against measurements. In 356 oxide cells both constants were a median 2% above those of a method in VASP, whose static constant erred by about 25% against measured oxides. That one was 1.6 to 1.8 times too high for five of nine films with much La or Zr, and only 0.4 to 0.6 of the four highest measured constants, those of Nb₂O₅, SrTa₂O₆, LaLuO₃ and a bismuth borate.", "electronic_dielectric_constant": 2.62, "static_dielectric_constant": 5.84, "mean_born_charges_e": {"Al": 2.75, "B": 2.1, "Mg": 2.08, "N": -1.96, "O": -1.71, "Si": 3.11}}, "notes_on_the_results": {"caution": ["In this cell, as last relaxed in r²SCAN+rVV10 by our DFT code, boron has only two neighbours within 2 Å at 1 of 10 sites. The learned potential's fast quench often leaves such atoms, which a real glass needn't have. In r²SCAN+rVV10, cells with them typically have a harmonic mode at 1,800 to 2,100 cm⁻¹, which cells without them lack."]}, "run_times": ["r²SCAN+rVV10 relaxation, perturbation theory with a field and Allen–Feldman sums in our DFT code (100 atoms): 370 s on 16 vCPUs (AMD EPYC)."]}